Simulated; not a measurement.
{"formula": "Sr2NiPdGa4", "space_group": "Amm2", "property": "relaxed structure and formation energy", "method": {"name": "r²SCAN", "program": "dft", "known_error": "On alloys and other crystals with few anions or none in our tests, it missed measured formation enthalpies by 0.05 eV per atom and volumes by 1.5% on average. Its competing phases and elements may have used any of our builds. Put on one zero, their energies agreed within 0.13 meV per atom in nine of ten, but about one magnetic run in fifty ended in another state."}, "notes": ["A learned potential took the relaxation's first steps, and DFT finished it. No distortion of lower symmetry was looked for, except any that an order of spins or orbitals brings, so the crystal may be unstable against one.", "The hull is built from a list of measured and predicted phases of these elements, in the same method. Most of those were relaxed by a learned potential and then loosely by DFT, which in a few left the potential's cell as it was.", "In our tests the cohesive energies of 22 transition metals missed by 0.4 eV per atom on average, and a compound carries its elements' errors in proportion.", "The states at the Fermi level are averaged over about 0.1 eV.", "A label such as Sr1 counts that element's sites, in the structure's order.", "Our list of phases has no other structure of this formula, so none was compared."], "values": {"formation_energy_eV_per_atom": -0.58, "energy_above_hull_meV_per_atom": 35, "cohesive_energy_eV_per_atom": 3.54, "band_gap_eV": 0.0, "states_at_fermi_level_per_eV_per_atom": 0.41, "unenhanced_sommerfeld_coefficient_mJ_per_K2_per_mol_of_atoms": 0.96, "density_g_per_cm3": 6.13, "volume_Å3_per_atom": 20.95, "magnetic_order": "none", "dimensions_of_bonding": 3, "is_polar": true, "nearest_neighbours_Å": {"Ni–Ga": 2.42, "Pd–Ga": 2.59, "Sr–Ni": 3.01, "Sr–Pd": 3.04}, "neighbours": {"Sr1": "3 Ni (1 at 3.01 and 2 at 3.30 Å), 10 Ga (4 at 3.31, 2 at 3.38 and 4 at 3.48 Å) and 2 Sr at 3.81 Å", "Sr2": "3 Pd (1 at 3.04 and 2 at 3.28 Å), 10 Ga (2 at 3.40, 4 at 3.42 and 4 at 3.60 Å) and 2 Sr at 3.81 Å", "Ni": "6 Ga (2 at 2.42 and 4 at 2.49 Å) and 3 Sr (1 at 3.01 and 2 at 3.30 Å)", "Pd": "6 Ga (4 at 2.59 and 2 at 2.61 Å) and 3 Sr (1 at 3.04 and 2 at 3.28 Å)", "Ga1": "2 Ni at 2.49 Å, 1 Pd at 2.61 Å, 3 Ga (1 at 2.62 and 2 at 2.76 Å) and 5 Sr (1 at 3.38, 2 at 3.42 and 2 at 3.48 Å)", "Ga2": "1 Ni at 2.42 Å, 2 Pd at 2.59 Å, 3 Ga (2 at 2.76 and 1 at 3.01 Å) and 5 Sr (2 at 3.31, 1 at 3.40 and 2 at 3.60 Å)"}, "lowest_mixture_of_other_formulas": [{"formula": "SrNi2Ga3", "space_group": "Cmcm", "share_of_atoms": 0.375, "formation_energy_eV_per_atom": -0.506, "structure_is_by_analogy": true}, {"formula": "SrGa2", "space_group": "P6/mmm", "share_of_atoms": 0.312, "formation_energy_eV_per_atom": -0.602, "structure_is_from": "the Materials Project"}, {"formula": "SrPdGa", "space_group": "P2_1/c", "share_of_atoms": 0.188, "formation_energy_eV_per_atom": -0.72, "structure_is_by_analogy": true}, {"formula": "SrPd3Ga2", "space_group": "P6/mmm", "share_of_atoms": 0.125, "formation_energy_eV_per_atom": -0.812, "structure_is_from": "OQMD"}], "energy_above_that_mixture_meV_per_atom": 35}, "structure": {"cell": {"a": 7.306, "b": 4.1, "c": 11.193}, "sites": [["Sr", "2a", 0, 0, 0], ["Sr", "2b", 0.5, 0, 0.0966], ["Ni", "2a", 0, 0, 0.2687], ["Pd", "2b", 0.5, 0, 0.8249], ["Ga", "4c", 0.179, 0, 0.722], ["Ga", "4c", 0.2939, 0, 0.3686]], "relaxed_in": "r²SCAN", "before_relaxation": {"source": "a calculated one from the Open Quantum Materials Database", "space_group": "Amm2", "cell": {"a": 7.292, "b": 4.158, "c": 11.223}, "sites": [["Sr", "2a", 0, 0, 0], ["Sr", "2b", 0.5, 0, 0.1047], ["Ni", "2a", 0, 0, 0.2711], ["Pd", "2b", 0.5, 0, 0.8311], ["Ga", "4c", 0.1805, 0, 0.7204], ["Ga", "4c", 0.2946, 0, 0.3785]]}}, "notes_on_the_results": {"notes": ["The formation energy is relative to fcc Sr (ferromagnetic in r²SCAN, unlike the real metal; the moments lower that metal by about 8 meV per Sr atom), ferromagnetic fcc Ni, fcc Pd (ferromagnetic in r²SCAN, unlike the real metal; the moments lower that metal by about 10 meV per Pd atom) and α-Ga.", "No lower state came from starting with parallel or opposed spins."]}, "run_times": {"relaxation_and_ground_state": ["The learned potential PET-OMat, first guess at the structure, which DFT may not use (8 atoms): 8 s on 4 vCPUs (AMD EPYC).", "r²SCAN single point, 7 runs (8 atoms): from 14 s (240 k-points, light settings) to 32 s (540 k-points) on 4 vCPUs (AMD EPYC), summing to 2.3 min.", "r²SCAN single point, 4 runs (16 atoms, spin-polarised, light settings): from 21 s (120 k-points) to 28 s (150 k-points) on 16 vCPUs (AMD EPYC), summing to 98 s.", "r²SCAN relaxation (8 atoms, 240 k-points, 6 steps): 16 s on 16 vCPUs (AMD EPYC).", "r²SCAN single point with band energies (8 atoms, 300 k-points, bands at 244 k-points): 18 s on 16 vCPUs (AMD EPYC).", "Together these used 45 vCPU-minutes."]}}